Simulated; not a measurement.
{"formula": "CuMg4O5", "space_group": "I4/mmm", "property": "quasiparticle band gap", "method": {"name": "G₀W₀ from r²SCAN+U, without phonons or spin–orbit coupling", "program": "VASP 6.6.1", "known_error": "We have no test of this start against measurement, and in our tests on 16 magnetic insulators of 3d metals, G₀W₀ from r²SCAN missed the measured gap, mostly an optical one, by 0.35 eV on average and by 1.1 at worst, and was usually too narrow, but in one more, which r²SCAN leaves nearly without a gap, it was 2.3 eV too narrow."}, "notes": ["The remaining notes are on the crystal's structure and ground state.", "Without a U, r²SCAN can turn an insulating oxide or halide with moments into a metal.", "r²SCAN can give a metal moments that are too large, or that the real one lacks, and can choose the wrong order."], "caution": "The crystal's structure or ground state is in some doubt; see the notes after the results.", "structure": {"cell": {"a": 2.984, "c": 20.876}, "sites": [["Cu", "2a", 0, 0, 0], ["Mg", "4e", 0, 0, 0.1999], ["Mg", "4e", 0, 0, 0.4019], ["O", "2b", 0, 0, 0.5], ["O", "4e", 0, 0, 0.0997], ["O", "4e", 0, 0, 0.3004]], "relaxed_in": "r²SCAN", "starting_structure": "a calculated one from the Materials Project"}, "values": {"band_gap_eV": null}, "ground_state": {"method": "r²SCAN", "program": "our DFT code", "energy_above_hull_meV_per_atom": 38, "band_gap_eV": 0.0, "magnetic_order": "ferromagnetic", "kind_of_order_is_decided_in_this_method": false}, "notes_on_the_results": {"notes": ["G₀W₀ gives no result, since VASP's run in r²SCAN+U ended with no gap, and so would screen the crystal as a metal.", "The remaining notes are on the crystal's structure and ground state.", "Learned potentials relaxed some other structures of this formula and put them higher, and DFT didn't calculate them, so one may still be lower.", "The magnetic order is undecided, since the lowest states are too close to rank with confidence.", "The Cu ions lie on a symmetry axis and, by a rough count from the net moment, may have their d level partly filled, and no run started from a Jahn–Teller distortion that alternates from ion to ion. So r²SCAN could have missed a gap that needs such a distortion, or an order of the orbitals or charges."]}, "run_times": {"this_property": ["VASP, ground state for G₀W₀, unfinished (10 atoms, 32 k-points): 95 s on 16 vCPUs (Intel Xeon)."]}}